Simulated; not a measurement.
{"formula": "NiRh8", "space_group": "I4/mmm", "property": "Bader charges", "method": {"name": "r²SCAN, with Bader's analysis of the density", "program": "our DFT code", "known_error": "In our tests on over 100 crystals, our DFT code's and VASP's mean charges of an element differed by 0.01 e in the median, and by about 0.3 e at most, in perchlorates, where our DFT code's match a calculation with all the electrons."}, "notes": ["A Bader charge is not an oxidation state: in a salt it's usually smaller, and in an alloy it also counts how the atoms share the space.", "Our own script averages the atoms' charges, and gives any maximum of the density on a bond between two like atoms of a non-metal or metalloid to those atoms.", "Electrons between the atoms, as in an electride, count as an atom's unless the density has a maximum there.", "The remaining notes are on the crystal's structure and ground state.", "r²SCAN can give a metal moments that are too large, or that the real one lacks, and can choose the wrong order."], "values": {"mean_charges_e": {"Ni": 0.23, "Rh": -0.03}, "mean_basin_volumes_Å3": {"Ni": 10.5, "Rh": 13.8}}, "structure": {"cell": {"a": 8.001, "c": 3.772}, "sites": [["Ni", "2a", 0, 0, 0], ["Rh", "8h", 0.3342, 0.3342, 0], ["Rh", "8i", 0.3327, 0, 0]], "relaxed_in": "r²SCAN", "starting_structure": "a calculated one from the Alexandria database"}, "ground_state": {"method": "r²SCAN", "program": "our DFT code", "energy_above_hull_meV_per_atom": 32, "magnetic_order": "antiferromagnetic"}, "run_times": {"this_property": ["Our DFT code, r²SCAN single point with Bader charges (18 atoms, 324 k-points, spin-polarised): 55 s on 16 vCPUs (AMD EPYC)."]}}